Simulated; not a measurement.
{"formula": "TbFe2B2", "space_group": "I4/mmm", "property": "shifts of the vibrations at Γ with pressure", "method": {"name": "harmonic modes at Γ, from force constants by displacements in r²SCAN, in cells with 2% less and more volume, with the shape and atoms relaxed, in the same magnetic order", "program": "Our DFT code, with our own scripts for the modes and their slopes", "known_error": "In our only test on a metal, Sb, the slope was nearly twice the measured one, while in 14 insulators without moments, half of 62 measured slopes, all under 10 cm⁻¹ per GPa, were met within 0.4."}, "notes": ["A Grüneisen parameter is −d ln ν/d ln V, and a slope is that times the frequency over the bulk modulus, both at zero pressure and 0 K.", "In our tests, two codes' Grüneisen parameters differed by up to 0.15 for lines above 170 cm⁻¹, and mostly by up to 0.4 for those from 90 to 150, and none under 90 was compared. For a line near 90 cm⁻¹ that pressure softens fast, they were −5.9 and −4.4.", "In our tests on 20 non-magnetic metals in r²SCAN, 1.5 times the k-points along each axis changed the highest line's Grüneisen parameter by 3% or less in 18, and by 10 and 14% in the other two.", "The k-points can move a metal's low modes far: in our tests a denser mesh raised one by half in one metal, and made a large imaginary one real in another.", "Our tests of these vibrations against measurement had no crystal with a partly filled 4f shell in the core.", "The remaining notes are on the crystal's structure and ground state.", "Tb is calculated as trivalent, with its 4f electrons held in the core, so their moment and levels are left out. Its PAW file is pslibrary's, regenerated with an added f projector that was set by agreement with VASP.", "r²SCAN puts the magnetic metals Cr, Fe and Co too low in energy beside many of their compounds, so one that has been made can seem unstable, most of all where that element is among its competing phases.", "r²SCAN can give a metal moments that are too large, or that the real one lacks, and can choose the wrong order."], "caution": "Some of these results are doubtful; see the notes after them.", "structure": {"cell": {"a": 3.488, "c": 9.936}, "sites": [["Tb", "2a", 0, 0, 0], ["Fe", "4d", 0, 0.5, 0.25], ["B", "4e", 0, 0, 0.3602]], "relaxed_in": "r²SCAN", "starting_structure": "a calculated one from the Materials Project"}, "values": {"highest_mode_slope_cm-1_per_GPa": 3.4, "highest_mode_gruneisen_parameter": 0.85, "least_gruneisen_parameter_of_modes_from_50_cm-1": null, "modes": [{"frequency_cm-1": 134, "symmetry": "Eu", "allowed_in": "infrared", "gruneisen_parameter": 2.8, "slope_cm-1_per_GPa": 2.7, "kinetic_energy_and_motion": "Fe 51%, Tb 45%"}, {"frequency_cm-1": 187, "symmetry": "A2u", "allowed_in": "infrared", "gruneisen_parameter": 2.65, "slope_cm-1_per_GPa": 3.7, "kinetic_energy_and_motion": "Fe 48%, Tb 46%"}, {"frequency_cm-1": 257, "symmetry": "Eg", "allowed_in": "Raman", "gruneisen_parameter": 1.1, "slope_cm-1_per_GPa": 2.1, "kinetic_energy_and_motion": "Fe 83%, B 17%"}, {"frequency_cm-1": 262, "symmetry": "B1g", "allowed_in": "Raman", "gruneisen_parameter": 0.86, "slope_cm-1_per_GPa": 1.7, "kinetic_energy_and_motion": "Fe 100%"}, {"frequency_cm-1": 322, "symmetry": "A1g", "allowed_in": "Raman", "gruneisen_parameter": null, "slope_cm-1_per_GPa": null, "kinetic_energy_and_motion": "B 100%; stretches Fe–B"}, {"frequency_cm-1": 483, "symmetry": "A2u", "allowed_in": "infrared", "gruneisen_parameter": 1.69, "slope_cm-1_per_GPa": 6.0, "kinetic_energy_and_motion": "B 86%; stretches Fe–B"}, {"frequency_cm-1": 514, "symmetry": "Eu", "allowed_in": "infrared", "gruneisen_parameter": 0.84, "slope_cm-1_per_GPa": 3.2, "kinetic_energy_and_motion": "B 88%; stretches Fe–B"}, {"frequency_cm-1": 539, "symmetry": "Eg", "allowed_in": "Raman", "gruneisen_parameter": 0.85, "slope_cm-1_per_GPa": 3.4, "kinetic_energy_and_motion": "B 83%, Fe 17%; stretches Fe–B"}], "bulk_modulus_GPa": 135, "percent_change_of_axes_for_1_percent_of_volume": {"a": 0.26, "c": 0.49}}, "ground_state": {"method": "r²SCAN", "program": "our DFT code", "energy_above_hull_meV_per_atom": 51, "magnetic_order_without_4f_moments": "antiferromagnetic", "kind_of_order_is_decided_in_this_method": false}, "notes_on_the_results": {"notes": ["In frozen waves, with the same functional and other k-points, the mode nearest to the one at 322 cm⁻¹ lies at 306, so that frequency is doubtful.", "The line at 322 cm⁻¹ moves too unevenly on the two sides to have a single slope. Squeezing and stretching give Grüneisen parameters of −2.30 and −0.61. Any other figure for such a line is the mean of the two sides', and counts as no value.", "If it's really a metal, free electrons largely hide the infrared lines.", "A separate calculation of its harmonic spectrum, by frozen waves, found no imaginary mode at its own wavevectors.", "The remaining notes are on the crystal's structure and ground state.", "The magnetic order is undecided, since the lowest states are too close to rank with confidence."]}, "run_times": {"this_property": ["Our DFT code, r²SCAN relaxation in a fixed cell, 5 runs (10 atoms, 726 k-points, spin-polarised): from 15 s (1 step) to 28 s (3 steps) on 16 vCPUs (AMD EPYC), summing to 1.8 min.", "Our DFT code, r²SCAN finite-difference Γ-point phonons with their ground state, 3 runs (10 atoms, 726 k-points, spin-polarised): 4.0 to 5.8 min each on 16 vCPUs (AMD EPYC), summing to 15 min.", "Together these used 4.4 vCPU-hours."]}}